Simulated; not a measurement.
{"formula": "K2NaMgF6", "space_group": "Fm-3m", "property": "orbital make-up of the electronic states", "method": {"name": "r²SCAN, with Löwdin's projections of the states", "program": "our DFT code", "known_error": "In our tests on 61 crystals, our DFT code and VASP agreed within 0.05 eV on a centre and 1 point on a share nine times in ten, but another choice of orbitals often changes a share by 10 to 60% of itself, and typically moves a centre by 0.1 eV, or by 0.3 for an early metal's d and 0.7 for a metal's p."}, "notes": ["Our DFT code projects the states on free atoms' orbitals, made orthogonal by Löwdin's method, and our own script averages over energy, so counts and shares are approximate.", "A shell's centre is the mean energy of the middle 80% of its filled states, over all its element's atoms, and its marks are the means around their 10% and 90% points. Its count includes its share of the bonds, so a formally empty shell has one too.", "What a shell has below the lowest energy that is counted, as in the 2s bands of N, O and F, is left out, so its count can be short.", "Energies are from the Fermi level, and states are counted down to −12 eV, or −17 for K 3p. A shell may have gaps between its marks, so its centre is a mean and needn't be a level. Weight in a distant band can pull a mark far out, and the centre too.", "Densities of states are of both spins, and are converged to about 5%, except beside narrow peaks and in dips. Those at the Fermi level are averaged over about 0.1 eV, so beside a steep edge they take in its tail.", "The empty d shell of K isn't projected on, though those of Ca, Sr and Ba are. So the other atoms' figures take in part of that weight, and can read up to about a fifth higher than they would beside one of those three.", "The rest of the states lies in shells that aren't named, such as most elements' outer s, or in no orbital, as between the atoms. Most metals' empty p shells aren't projected on, so their neighbours' counts and shares take in part of that weight.", "The remaining notes are on the crystal's structure and ground state.", "r²SCAN can give a metal moments that are too large, or that the real one lacks, and can choose the wrong order."], "caution": "The crystal's structure or ground state is in some doubt; see the notes after the results.", "values": {"filled_shells": {"K 3p": {"electrons_per_atom": 6.0, "centre_eV": -9.51, "lower_mark_eV": -9.6, "upper_mark_eV": -9.4}, "F 2p": {"electrons_per_atom": 5.7, "centre_eV": -1.05, "lower_mark_eV": -2.0, "upper_mark_eV": -0.3}}, "states_at_the_fermi_level_per_eV_per_atom": 0.81, "mean_states_per_eV_per_atom_in_ranges_from_the_fermi_level": {"−1.5 to 0 eV": 1.63, "−0.3 to 0 eV": 1.15, "0 to 0.3 eV": 0.35, "0 to 1.5 eV": 0.069}, "shares_at_the_fermi_level_percent": {"F 2p": 99, "the rest": 1}, "states_at_the_fermi_level_per_eV_per_atom_of_its_element": {"F 2p": 1.34}}, "structure": {"cell": {"a": 8.298}, "sites": [["K", "8c", 0.25, 0.25, 0.25], ["Na", "4a", 0, 0, 0], ["Mg", "4b", 0.5, 0.5, 0.5], ["F", "24e", 0.2647, 0, 0]], "relaxed_in": "r²SCAN", "starting_structure": "a calculated one from the Alexandria database"}, "ground_state": {"method": "r²SCAN", "program": "our DFT code", "energy_above_hull_meV_per_atom": 64, "magnetic_order": "ferromagnetic", "kind_of_order_is_decided_in_this_method": false}, "notes_on_the_results": {"notes": ["Within 1.5 eV of the Fermi level the density of states, per eV and atom and averaged over about 0.1 eV, is highest (2.60) at −0.60 eV. It stays above half of that from −1.23 to −0.23 eV. Within 1.5 eV of the Fermi level it is lowest (0.000) at the upper end of that range.", "The remaining notes are on the crystal's structure and ground state.", "The magnetic order is undecided, since the lowest states are too close to rank with confidence.", "The crystal's carriers and moments are those of holes in its anions' p bands. A functional without exact exchange spreads such holes too far, and so can a hybrid on the same symmetric structure. A real crystal would probably trap them, on single anions or in bonds between two, and not be a magnetic metal."]}, "run_times": {"this_property": ["Our DFT code, r²SCAN single point with density of states (10 atoms, 8×8×8 k-mesh, 14×14×14 k-mesh for the density of states, spin-polarised): 18 s on 16 vCPUs (Intel Xeon)."]}}